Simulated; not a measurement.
{"material": "amorphous SiO₂/largely crystalline HfO₂ with an oxide layer of 50% Be and 50% Nb", "family": "dipole layers between amorphous silica and largely crystalline hafnia", "design": {"dopant": "Nb", "codopant": "Be", "share": 50}, "added_cations_1e14_per_cm2": {"Be": 3.63, "Nb": 3.63}, "method": "Learned potentials made this structure. NEP89 quenched the two films, and PET-MAD relaxed them, and then, with every mass set to 25 u, melted the middle of the stack at 5000 K, held it at 3200 K for 4.5 ps, cooled it to 1400 K in 9 ps and then to 100 K, and relaxed it. r²SCAN at 500 eV (PAW, Γ point, dipole correction) then relaxed it for up to 12 steps, towards 0.12 eV/Å. Atoms tagged 0 stayed where the potentials put them, and those tagged 2 moved as one body. The undoped stacks' and crystalline oxides' values were calculated beforehand in the DFT code, with the same PAW files. A threshold shift is the vacuum step of a blank, which is the same stack with a layer of HfO₂, less this stack's.", "check_against_measurements": "This method missed its check: for six elements, differences between mean shifts were 0.32 V off, where 0.25 was allowed and predicting no change gives 0.44. That supports a large change's direction, and not its size. The other quantities are unchecked. No measured shift was compared for Be. No measured shift was compared for Nb.", "limits": "There is no silicon channel, gate metal or fixed charge, and the layer was put at the interface by hand. The potentials have no explicit long-range electrostatics. PET-MAD's energies favour large dipoles more than r²SCAN's do, so it probably exaggerates differences between layers. The slab's free faces can set its gap. The melt's height is fixed by an assumed volume for each oxide, which the added thickness mostly repeats.", "note": "This is one small glass. Its step scatters from glass to glass by 0.6 to 1.2 V, depending on the layer, so only the mean of many is a prediction. A state's shares are as the DFT code divides it among the atoms, and another division would give other shares.", "zero_of_the_shifts": "The blank only adds HfO₂ to HfO₂, which should shift nothing, yet its vacuum step lies 0.26 ± 0.05 V from that of the stack with no layer, for an unknown cause. So the zero of these shifts is unsure by about that much, and those from the blank were mostly more negative than the measured ones. This layer's mean shift is negative from the blank and positive from the stack with no layer, so the calculation doesn't show which way it moves a threshold.", "threshold_shift_of_all_cells_V": {"mean": -0.103, "standard_error": 0.074, "cells": 126, "mean_from_the_stack_with_no_layer": 0.166}, "r2SCAN": {"vacuum_step_hafnia_less_silica_eV": -1.758, "slab_gap_eV": 3.137, "highest_filled_state_shares": {"O": 0.94, "Si": 0.04, "Hf": 0.0, "Nb": 0.0, "Be": 0.02}, "lowest_empty_state_shares": {"O": 0.3, "Si": 0.0, "Hf": 0.04, "Nb": 0.65, "Be": 0.0}, "threshold_shift_V": 0.119, "largest_force_left_eV_per_angstrom": 0.089, "dopants": {"Be": {"effective_coordination_number": 2.89, "oxygen_bond_angstrom": 1.53, "share_of_its_oxygens_on_Si": 0.55, "share_of_its_oxygens_on_Hf": 0.18}, "Nb": {"effective_coordination_number": 4.11, "oxygen_bond_angstrom": 1.883, "share_of_its_oxygens_on_Si": 0.07, "share_of_its_oxygens_on_Hf": 0.67}}, "Si_O_Si_bridges": 43, "oxygens_on_one_Si": 10, "O_O_bonds": 0}, "HSE06_on_that_structure": {"vacuum_step_hafnia_less_silica_eV": -1.847, "slab_gap_eV": 4.34}, "structure_from_the_learned_potentials": {"cell_angstrom": [10.5, 10.5, 29.0], "elements": "O O Si O Si O Si O O O O Si O Si O O Si O O O O O O Si O O O O Si O O O Si Si Si O O Si O O Si O Si O O Si Si O O Si O Si Si O Si Si O O O O O O O O O O O Si O O Si Si O O Hf Hf O O O Hf Hf O O O O Hf Hf O Hf O Hf Hf O O O O O O O Hf Hf O O O O O O O O O Hf Hf O O O Hf Hf O O Hf O Hf O O O O Hf O Hf Hf O Hf Hf O O O O O Hf O Hf O O O O Nb O O O Be Nb O Be Be O O O O O O O O Nb Nb Be O", "tags": "0000110011101101010100000011000010000101101100111010111101000110010010101112212211121221222121112122111121111221121212222122211122211222121212211111111111111111111111", "positions_angstrom": [[2.664, 7.051, 7.658], [5.564, 3.476, 8.129], [6.219, 0.589, 7.159], [2.446, 10.055, 9.069], [3.35, 5.691, 13.237], [5.701, 0.502, 10.458], [6.163, 3.412, 6.628], [1.375, 8.033, 5.625], [5.901, 0.187, 13.062], [6.559, 6.531, 10.267], [0.162, 6.167, 12.022], [8.824, 4.387, 7.446], [4.695, 6.22, 12.412], [3.268, 5.339, 16.295], [7.292, 1.156, 8.271], [2.593, 4.557, 12.336], [5.41, 6.345, 6.135], [4.019, 7.096, 10.015], [6.736, 7.254, 5.826], [9.733, 8.643, 11.91], [0.376, 8.959, 7.876], [8.032, 5.595, 8.126], [9.531, 3.603, 8.687], [0.558, 3.048, 8.709], [3.46, 4.846, 8.707], [6.916, 9.828, 6.424], [3.779, 5.079, 14.767], [4.319, 4.639, 17.409], [0.179, 8.973, 6.278], [4.008, 6.889, 5.441], [3.392, 2.081, 8.729], [5.607, 4.732, 5.811], [2.578, 3.291, 11.297], [7.649, 8.38, 6.616], [3.836, 6.4, 8.585], [9.908, 4.815, 6.306], [5.872, 1.86, 6.162], [9.468, 10.028, 11.146], [5.21, 6.528, 7.734], [1.067, 7.94, 10.171], [8.53, 2.08, 12.34], [7.77, 8.082, 8.227], [5.236, 7.078, 11.106], [9.148, 6.904, 10.045], [9.162, 8.438, 5.979], [3.307, 0.58, 8.107], [7.796, 6.78, 9.209], [7.833, 2.061, 10.873], [9.58, 3.27, 12.661], [0.934, 4.253, 6.2], [2.415, 2.019, 12.221], [4.21, 3.451, 8.993], [7.181, 0.87, 9.916], [3.552, 10.142, 11.919], [1.059, 9.297, 9.292], [5.127, 10.11, 11.751], [0.987, 2.714, 5.579], [4.102, 3.411, 10.623], [1.383, 4.032, 7.73], [1.86, 5.415, 5.567], [4.829, 0.07, 7.855], [1.323, 3.216, 10.163], [0.202, 10.377, 10.184], [2.594, 0.757, 6.652], [7.766, 3.491, 6.647], [8.11, 10.087, 10.308], [0.278, 0.039, 5.771], [2.464, 6.873, 6.038], [5.617, 8.568, 11.559], [0.528, 1.597, 7.96], [10.323, 7.328, 11.051], [1.073, 1.298, 6.43], [7.593, 2.216, 13.65], [7.461, 5.038, 14.504], [8.643, 5.176, 19.421], [2.468, 8.673, 23.138], [0.997, 8.676, 21.745], [2.411, 0.114, 19.47], [8.968, 8.684, 21.538], [2.47, 1.671, 23.138], [8.627, 8.531, 19.455], [10.129, 10.366, 19.924], [9.966, 5.188, 17.869], [1.322, 10.424, 23.559], [10.407, 5.454, 14.43], [2.469, 5.169, 23.136], [10.385, 3.422, 22.023], [4.882, 1.644, 17.909], [7.722, 5.175, 23.122], [3.767, 6.922, 23.508], [5.132, 6.924, 22.032], [3.556, 1.758, 19.438], [3.765, 10.422, 23.513], [7.102, 5.089, 17.555], [9.891, 8.823, 17.657], [1.411, 0.215, 13.625], [8.968, 1.674, 21.54], [1.529, 2.497, 15.844], [1.0, 5.172, 21.74], [5.129, 10.423, 22.035], [0.975, 6.606, 18.089], [7.626, 6.842, 19.689], [4.917, 10.401, 19.884], [1.979, 10.362, 16.563], [3.714, 8.677, 21.552], [8.405, 7.289, 15.684], [9.622, 10.147, 14.906], [10.052, 3.378, 19.799], [4.843, 3.455, 19.839], [6.244, 8.675, 21.739], [5.133, 3.423, 22.032], [6.11, 1.251, 14.685], [10.243, 1.466, 17.91], [6.246, 1.672, 21.746], [7.52, 3.44, 19.37], [10.387, 6.924, 22.021], [3.592, 8.818, 19.444], [9.019, 6.927, 23.49], [6.576, 10.422, 23.557], [7.721, 8.675, 23.124], [8.972, 5.176, 21.537], [3.872, 5.21, 19.387], [1.322, 3.424, 23.559], [9.017, 10.426, 23.501], [3.718, 1.67, 21.552], [1.802, 8.376, 18.657], [0.826, 10.218, 18.268], [3.163, 6.898, 16.86], [7.723, 1.672, 23.128], [10.384, 10.426, 22.025], [3.766, 3.419, 23.508], [6.21, 10.372, 18.184], [8.824, 1.666, 19.428], [6.246, 5.175, 21.738], [6.577, 3.427, 23.553], [1.324, 6.921, 23.554], [7.397, 1.588, 17.878], [9.016, 3.425, 23.494], [8.502, 9.198, 16.137], [3.718, 5.17, 21.552], [0.552, 3.376, 17.515], [1.0, 1.675, 21.743], [6.578, 6.926, 23.552], [7.344, 8.745, 17.83], [6.251, 2.974, 15.995], [2.288, 1.011, 15.177], [4.596, 9.022, 17.701], [9.444, 0.643, 12.397], [2.223, 6.756, 13.606], [10.365, 0.059, 13.695], [7.019, 6.108, 15.971], [1.714, 4.976, 16.713], [0.833, 6.182, 13.354], [4.412, 7.811, 16.759], [10.182, 6.969, 19.77], [7.61, 10.393, 19.688], [4.101, 1.263, 14.949], [2.017, 5.633, 19.333], [2.192, 2.881, 18.657], [4.6, 6.995, 19.82], [6.799, 10.394, 15.959], [5.534, 7.147, 15.908], [6.204, 3.136, 17.798], [9.196, 4.145, 14.363], [2.461, 0.549, 12.358], [9.532, 3.312, 15.93]]}, "structure_after_r2SCAN": {"cell_angstrom": [10.5, 10.5, 29.0], "elements": "O O Si O Si O Si O O O O Si O Si O O Si O O O O O O Si O O O O Si O O O Si Si Si O O Si O O Si O Si O O Si Si O O Si O Si Si O Si Si O O O O O O O O O O O Si O O Si Si O O Hf Hf O O O Hf Hf O O O O Hf Hf O Hf O Hf Hf O O O O O O O Hf Hf O O O O O O O O O Hf Hf O O O Hf Hf O O Hf O Hf O O O O Hf O Hf Hf O Hf Hf O O O O O Hf O Hf O O O O Nb O O O Be Nb O Be Be O O O O O O O O Nb Nb Be O", "tags": "0000110011101101010100000011000010000101101100111010111101000110010010101112212211121221222121112122111121111221121212222122211122211222121212211111111111111111111111", "positions_angstrom": [[2.664, 7.051, 7.658], [5.564, 3.476, 8.129], [6.219, 0.589, 7.159], [2.446, 10.055, 9.069], [3.425, 5.759, 13.095], [5.718, 0.607, 10.388], [6.163, 3.412, 6.628], [1.375, 8.033, 5.625], [5.994, 0.241, 12.935], [6.595, 6.552, 10.239], [0.189, 6.179, 11.998], [8.824, 4.387, 7.446], [4.776, 6.28, 12.316], [3.439, 5.392, 16.048], [7.292, 1.156, 8.271], [2.6, 4.668, 12.2], [5.41, 6.345, 6.135], [4.034, 7.144, 9.981], [6.736, 7.254, 5.826], [9.712, 8.637, 11.872], [0.376, 8.959, 7.876], [8.032, 5.595, 8.126], [9.531, 3.603, 8.687], [0.558, 3.048, 8.709], [3.46, 4.846, 8.707], [6.916, 9.828, 6.424], [3.921, 5.073, 14.538], [4.505, 4.701, 17.129], [0.179, 8.973, 6.278], [4.008, 6.889, 5.441], [3.392, 2.081, 8.729], [5.607, 4.732, 5.811], [2.593, 3.328, 11.279], [7.649, 8.38, 6.616], [3.836, 6.4, 8.585], [9.908, 4.815, 6.306], [5.872, 1.86, 6.162], [9.451, 10.013, 11.096], [5.21, 6.528, 7.734], [1.096, 7.953, 10.174], [8.653, 2.135, 12.204], [7.77, 8.082, 8.227], [5.282, 7.147, 11.028], [9.19, 6.893, 10.011], [9.162, 8.438, 5.979], [3.307, 0.58, 8.107], [7.828, 6.784, 9.193], [7.934, 2.1, 10.756], [9.781, 3.25, 12.504], [0.934, 4.253, 6.2], [2.468, 2.093, 12.283], [4.21, 3.451, 8.993], [7.215, 0.9, 9.883], [3.603, 10.232, 11.781], [1.065, 9.295, 9.278], [5.179, 10.184, 11.653], [0.987, 2.714, 5.579], [4.123, 3.398, 10.619], [1.383, 4.032, 7.73], [1.86, 5.415, 5.567], [4.829, 0.07, 7.855], [1.34, 3.179, 10.16], [0.187, 10.372, 10.145], [2.594, 0.757, 6.652], [7.766, 3.491, 6.647], [8.082, 10.08, 10.289], [0.278, 0.039, 5.771], [2.464, 6.873, 6.038], [5.662, 8.644, 11.446], [0.528, 1.597, 7.96], [10.341, 7.336, 11.029], [1.073, 1.298, 6.43], [7.697, 2.345, 13.477], [7.624, 5.103, 14.245], [8.797, 5.284, 19.07], [2.64, 8.746, 22.779], [1.17, 8.749, 21.386], [2.579, 0.194, 19.075], [9.141, 8.757, 21.179], [2.642, 1.744, 22.779], [8.808, 8.61, 19.116], [10.308, 10.43, 19.565], [10.118, 5.306, 17.523], [1.495, 10.498, 23.2], [10.574, 5.444, 14.374], [2.641, 5.242, 22.777], [10.558, 3.496, 21.664], [5.057, 1.719, 17.581], [7.895, 5.248, 22.763], [3.939, 6.995, 23.149], [5.304, 6.997, 21.674], [3.722, 1.834, 19.082], [3.938, 10.496, 23.154], [7.272, 5.218, 17.275], [10.047, 8.869, 17.32], [1.465, 0.182, 13.377], [9.141, 1.747, 21.181], [1.571, 2.648, 15.485], [1.173, 5.245, 21.38], [5.302, 10.496, 21.676], [1.137, 6.702, 17.736], [7.792, 6.939, 19.394], [5.077, 10.467, 19.544], [2.153, 10.558, 16.205], [3.887, 8.75, 21.193], [8.559, 7.398, 15.289], [9.764, 10.372, 14.81], [10.234, 3.466, 19.417], [5.024, 3.533, 19.49], [6.416, 8.748, 21.38], [5.305, 3.496, 21.673], [6.21, 1.388, 14.499], [10.43, 1.544, 17.595], [6.419, 1.745, 21.387], [7.7, 3.528, 19.067], [10.56, 6.997, 21.662], [3.751, 8.893, 19.075], [9.192, 7.0, 23.132], [6.748, 10.495, 23.198], [7.894, 8.748, 22.765], [9.144, 5.249, 21.178], [4.006, 5.3, 19.071], [1.494, 3.497, 23.2], [9.19, 10.5, 23.142], [3.891, 1.744, 21.193], [1.968, 8.466, 18.279], [0.992, 10.29, 17.874], [3.36, 6.96, 16.571], [7.896, 1.746, 22.769], [10.556, 10.5, 21.666], [3.939, 3.492, 23.149], [6.367, 10.457, 17.861], [8.998, 1.725, 19.072], [6.419, 5.248, 21.379], [6.749, 3.5, 23.194], [1.497, 6.994, 23.195], [7.561, 1.678, 17.568], [9.189, 3.498, 23.134], [8.61, 9.272, 15.852], [3.89, 5.243, 21.193], [0.686, 3.478, 17.251], [1.172, 1.748, 21.384], [6.75, 6.999, 23.193], [7.487, 8.792, 17.519], [6.413, 3.124, 15.74], [2.393, 1.209, 14.803], [4.761, 9.099, 17.352], [9.464, 0.653, 12.307], [2.314, 6.822, 13.52], [10.448, 0.139, 13.541], [7.184, 6.218, 15.666], [1.893, 5.049, 16.463], [0.94, 6.194, 13.288], [4.584, 7.893, 16.408], [10.347, 7.049, 19.433], [7.785, 10.468, 19.35], [4.214, 1.5, 14.696], [2.166, 5.76, 19.02], [2.381, 2.997, 18.342], [4.764, 7.071, 19.472], [6.897, 10.48, 15.702], [5.694, 7.242, 15.536], [6.372, 3.25, 17.537], [9.334, 4.162, 14.182], [2.468, 0.585, 12.186], [9.549, 3.337, 15.761]]}, "run_times": ["melt and quench of 2 cells with the learned potential PET-MAD, 64 runs (166 atoms): 3,505 to 8,430 s each on 4 vCPUs (AMD EPYC).", "r²SCAN relaxation, 128 runs (166 atoms): 115 to 928 s each on 16 vCPUs (AMD EPYC, Intel Xeon).", "HSE06 single point, 4 runs (166 atoms): 408 to 660 s each on 16 vCPUs (AMD EPYC, Intel Xeon)."]}